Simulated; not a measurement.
{"property": "adsorption energy", "adsorbate": "Y(iPr-fmd)3", "adsorbate_name": "tris(N,N'-diisopropylformamidinato)yttrium", "adsorbate_formula": "C21H45N6Y", "surface": "α-cristobalite SiO₂(101) with 4.9 single silanols per nm²", "series": ["Adsorption of compounds of Y on α-cristobalite SiO₂(101) with 4.9 single silanols per nm², changing the ligands"], "definition": "The energy of the slab with one adsorbate, less those of the relaxed clean slab and the free adsorbate, so that a negative one means binding. It has no zero-point, thermal or spin–orbit term.", "method": "Plane-wave PAW DFT, with a dipole correction and Gaussian smearing of 0.01 eV, extrapolated to none. r²SCAN+rVV10 relaxed the slabs at a cutoff of 570 eV with the Γ point. rev-vdW-DF2, RPBE-D3, HSE06-D3 and ωB97M-V are self-consistent single points on those structures, at 510 eV (570 for ωB97M-V). D3 is the dftd3 library's, with zero damping for RPBE and Becke–Johnson damping for HSE06. The free adsorbate is in a box, at Γ, relaxed from a conformer that the learned potential OrbMol chose. The DFT code's cutoffs are the middle of a smooth edge, and its single points have its search for lower electronic states. The slab's runs have no spin, and that with the adsorbate was tested for a magnetic state.", "slab": "The slab was cut from the bulk crystal, with two sheets of tetrahedra. Its lowest layers are held at the bulk's places, and their cut bonds are capped with H. Its top was annealed with the learned potential PET-MAD-S 1.6, and r²SCAN+rVV10 then chose among several forms. Its cell has 64 O, 32 Si and 16 H, and one adsorbate on one side, which is 0.61 per nm².", "search": "The learned potential PET-MAD with D3 and another learned potential proposed poses from 240 starts and 48 further moves. DFT took a few steps in 10 trials, and went on to relax 3. The search was for the whole molecule, and didn't look for its reactions, whose products may lie much lower. Starts were put in contact, so a barrier may lie between the gas and a structure here.", "known_errors": "Against 14 measured energies of small molecules on hydroxylated silica, r²SCAN+rVV10 failed our check. It missed them by 0.51 eV on average (95% of their mean), mostly binding too strongly, and changes between like cases by 0.30 eV (326%). The other methods' errors in the energies were 83% in rev-vdW-DF2, 78% in RPBE-D3, 101% in HSE06-D3 and 93% in ωB97M-V. All but one of those cases set a powder against the best site of a small patch of glass, which has deep hollows and strained Si. They leave out additions across a Si–O bond, by a rule made after the first results. On quartz, the one crystal, r²SCAN+rVV10's error was 5%. None of those adsorbates had Y. In 76 adsorptions of molecules on silicon and, less often, its oxide and nitride, mostly weak ones, the mean differences from our values corrected to CCSD(T) were 8% (0.05 eV) for r²SCAN+rVV10, 10% for rev-vdW-DF2, 12% for ωB97M-V, 15% for RPBE-D3 and 17% for HSE06-D3. In 70 random cases, two searches that were at least as thorough as this one differed by over 0.05 eV in five (by up to 1.2 eV, or about 50%), and in a sixth only one of them found a minimum with the molecule whole. So a lower structure is missed in a few per cent or more. In 25 cases, 1.3 to 2 times the area moved the energy by 0.02 eV on average (1%), and 0.19 at most. In 27 cases on nine crystalline faces, a slab half as thick again moved it by 0.01 eV on average (1%) and 0.08 at most, but on rutile TiO₂(110) the thickness moved it by up to 0.3 eV (12%).", "adsorption_energy_eV": {"r²SCAN+rVV10": -1.21, "rev-vdW-DF2": -1.0, "RPBE-D3": -1.09, "HSE06-D3": -1.23, "ωB97M-V": -1.29}, "agreement": "The 5 functionals agree on the sign. They span 0.29 eV, or 24% of r²SCAN+rVV10's value.", "log10_of_the_desorption_rate_per_s": {"about": "Only an estimate, which takes the binding energy for the barrier. Its prefactor of 1e16 per second is assumed, and could be off by two or three powers of ten. Each 0.1 eV of error in the energy is about another, and r²SCAN+rVV10 mostly binds too strongly, so the true rate is probably higher, and may lie outside the range. A reaction may come first.", "150 °C": {"r²SCAN+rVV10": 2, "range_over_the_functionals": [1, 4]}, "300 °C": {"r²SCAN+rVV10": 5, "range_over_the_functionals": [5, 7]}}, "in_r²SCAN+rVV10": {"geometry": {"about": "A bond here is a distance within 0.4 Å of the sum of two covalent radii, or 0.3 Å with H.", "binding": "No atom of it is within bonding distance of the surface. It accepts 2 hydrogen bonds.", "hydrogen_bonds_ang": [{"surface O–H···N": 1.7}, {"surface O–H···N": 2.38}], "height_of_its_lowest_C_over_the_outermost_O_ang": 1.38, "its_most_changed_bonds_free_and_adsorbed_ang": {"Y–N": [[2.36, 2.423], [2.36, 2.4], [2.36, 2.381], [2.36, 2.347]], "C–N": [[1.449, 1.476], [1.449, 1.47], [1.449, 1.468], [1.321, 1.337]]}, "largest_move_in_the_slab_but_for_H_ang": {"O": 0.31}, "shortest_distance_to_its_periodic_images_ang": 4.5}, "parts_of_the_energy_eV": {"straining_the_slab": 0.21, "straining_the_adsorbate": 0.35, "between_its_periodic_images_without_the_slab": -0.05, "joining_the_two_in_those_shapes": -1.72}, "rVV10's_term_within_the_whole_eV": -0.85, "bader_charges_e": {"net_on_the_adsorbate's_atoms": 0.1, "at_its_closest_bonds_before_and_after": {"surface H (which had bonds to 1 O)": [0.62, 0.63], "adsorbate N (which had bonds to 2 C and 1 Y)": [-1.36, -1.34]}}, "dipole_of_the_free_adsorbate_debye": 0.01, "shift_of_the_vacuum_level_on_adsorption_eV": -0.71, "other_relaxed_structures": [{"binding": "Its Y is bonded to 1 O of the surface. It accepts 3 hydrogen bonds.", "closest_bonds": ["adsorbate Y (which had bonds to 6 N) to surface O (which had bonds to 1 H and 1 Si), 2.74 Å"], "energy_from_the_same_zero_eV": -1.2}], "structure": {"about": "In Å, from the slab's nearest atom, with z along the outward normal.", "cell_ang": [[12.857, 0.0, 0.0], [-2.052, 12.692, 0.0], [0.0, 0.0, 32.0]], "adsorbate": ["Y 0.71 0.67 2.96", "C 4.24 1.38 5.35", "C 2.83 1.74 5.79", "C 2.57 3.24 5.68", "N 1.85 1.00 5.01", "C 0.93 0.30 5.65", "N -0.04 -0.30 4.99", "C -0.95 -1.14 5.75", "C -0.58 -2.61 5.60", "C -2.39 -0.89 5.32", "H 4.98 1.93 5.94", "H 4.42 0.31 5.47", "H 4.38 1.63 4.30", "H 2.71 1.45 6.85", "H 3.32 3.81 6.23", "H 2.59 3.55 4.63", "H 1.58 3.49 6.09", "H 0.97 0.23 6.76", "H -0.86 -0.88 6.82", "H -0.60 -2.90 4.55", "H -1.27 -3.26 6.15", "H 0.43 -2.79 5.97", "H -2.51 -1.09 4.26", "H -2.67 0.15 5.50", "H -3.08 -1.53 5.87", "C -3.12 2.58 3.12", "C -1.81 3.25 3.49", "C -1.64 3.33 5.01", "N -0.69 2.55 2.89", "C 0.28 3.28 2.36", "N 1.35 2.68 1.85", "C 2.44 3.45 1.25", "C 3.78 2.97 1.80", "C 2.33 4.97 1.38", "H -3.97 3.12 3.53", "H -3.15 1.56 3.52", "H -3.24 2.52 2.04", "H -1.83 4.28 3.10", "H -2.49 3.83 5.48", "H -1.55 2.32 5.42", "H -0.73 3.88 5.26", "H 0.19 4.37 2.36", "H 2.44 3.22 0.17", "H 4.60 3.37 1.20", "H 3.84 1.89 1.78", "H 3.90 3.32 2.83", "H 1.43 5.37 0.92", "H 2.35 5.27 2.44", "H 3.19 5.43 0.88", "C -1.79 -2.87 1.70", "C -1.44 -1.59 0.94", "C -2.56 -0.58 1.06", "N -0.19 -0.94 1.40", "C 0.92 -1.67 1.54", "N 2.01 -1.10 1.99", "C 3.13 -1.98 2.33", "C 2.97 -2.49 3.76", "C 4.45 -1.26 2.16", "H -2.72 -3.29 1.30", "H -1.02 -3.64 1.60", "H -1.94 -2.66 2.76", "H -1.32 -1.87 -0.12", "H -2.34 0.32 0.47", "H -2.68 -0.28 2.10", "H -3.50 -1.00 0.70", "H 0.91 -2.75 1.31", "H 3.11 -2.84 1.65", "H 2.04 -3.05 3.88", "H 2.94 -1.64 4.46", "H 3.80 -3.13 4.04", "H 5.29 -1.92 2.39", "H 4.51 -0.41 2.85", "H 4.58 -0.87 1.15"], "nearest_atoms_of_the_slab": ["H 0.00 0.00 0.00", "H 4.54 -2.61 -0.44", "H 0.06 3.04 -0.12", "O 3.57 0.66 -0.39", "H 2.79 0.17 -0.12", "O 3.67 -2.89 -0.75", "O -4.20 -0.89 -1.81", "O 2.35 2.15 -2.24", "O 0.10 0.47 -0.88", "O -1.68 -0.74 -2.57", "O 1.20 5.45 -1.80", "H -2.66 3.49 -0.48", "O -0.46 3.78 -0.46", "O -0.49 -4.07 -1.78", "Si -0.14 -0.31 -2.26", "O 0.67 -1.72 -2.30", "O -5.72 -2.62 -0.45", "O -3.57 3.53 -0.79", "Si 3.69 1.32 -1.86", "O -3.02 1.45 -2.37", "O 5.48 6.74 -0.80", "O -2.09 -5.81 -0.47", "O 4.95 2.33 -1.79", "Si -0.07 4.46 -1.88", "H -5.55 -3.57 -0.40", "Si -3.15 -0.11 -2.76", "Si -5.46 -1.89 -1.88", "O 3.72 5.64 -2.49"]}}, "orbital_levels_from_the_vacuum_eV": {"about": "A thin slab's edges differ from a thick crystal's, and may be those of either face. An empty level within 1.2 eV of the vacuum is left out.", "r²SCAN+rVV10": {"clean_slab_over_the_whole_zone": {"highest_filled": -8.31, "lowest_empty": -1.59}, "free_adsorbate": {"highest_filled": -4.8}, "with_the_adsorbate_on_the_mesh": {"highest_filled": -4.87, "shares_of_those_on_the_adsorbate": [0.98]}}, "HSE06": {"clean_slab_over_the_whole_zone": {"highest_filled": -9.17, "lowest_empty": -1.4}, "free_adsorbate": {"highest_filled": -5.33}, "with_the_adsorbate_on_the_mesh": {"highest_filled": -5.38, "shares_of_those_on_the_adsorbate": [0.98]}}}, "runs_below": "They are those on the slab with its adsorbate, and any that ran out of memory. The references' had like inputs, and are left out with their warnings. The first steps were stopped after six on purpose, which the DFT code can call a failure.", "run_times": ["relaxations with a learned potential, and not DFT (185 atoms): 96 s on one shared H100.", "search for poses with the learned potential PET-MAD-S 1.6.0 and D3 (185 atoms): 5,691 s on 32 vCPUs (AMD EPYC).", "r²SCAN+rVV10 first steps from several poses in the DFT code, 3 runs (185 atoms): 316 to 627 s each on 8 vCPUs (AMD EPYC).", "r²SCAN+rVV10 relaxation, 3 runs (185 atoms): 190 to 724 s each on 8 vCPUs (AMD EPYC).", "run in the DFT code that needed more memory, 3 runs: 34 to 225 s each on 8 vCPUs (AMD EPYC).", "r²SCAN+rVV10 single point, 2 runs (185 atoms): 96 to 128 s each on 16 vCPUs (AMD EPYC).", "rev-vdW-DF2 and RPBE single points (185 atoms): 44 s on 8 vCPUs (AMD EPYC).", "HSE06 single point (185 atoms): 15 s on one H200.", "ωB97M-V single point (185 atoms): 29 s on one H200."]}